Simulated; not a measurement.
{"formula": "YCu3Fe4O12", "space_group": "Im-3", "property": "phonon spectrum", "method": {"name": "harmonic phonons by finite displacements in r²SCAN+U", "program": "The DFT code for the forces and phonopy 4.13 for the interpolation, with our own scripts for the force constants and sums", "known_error": "In our tests of r²SCAN on magnetic insulators, mostly with a U, the highest optical frequency at Γ, without any longitudinal shift, was typically 1% from the measured one and at worst 35% (17 crystals), and the entropy, which lacks the spins' part, up to 22% too low (4)."}, "notes": ["The force constants are from frozen waves at 3 distinct wavevectors, on a superlattice that is at least 12 Å across.", "The LO–TO splitting is from Born charges and ε∞ found by perturbation theory with PBEsol+U, on the crystal as relaxed in PBEsol+U, with a U of 3.5 eV on Fe, so the longitudinal modes and the highest frequency are less sure than the rest.", "The optical frequencies at Γ are without the shift of the longitudinal modes.", "The sums over the modes are given whether or not the crystal survives to each temperature, and leave out anharmonicity, thermal expansion and the spins' part.", "An instability between the calculated wavevectors could be missed, as could a weak one to a uniform strain.", "The Debye temperature is that of a Debye spectrum with the same mean frequency, and can lie far from the usual one, which rests on the sound waves.", "The dispersion's lines are in the reciprocal axes of the conventional cell, and run from Γ up to the wave that doubles the primitive cell. A point with * is interpolated, which is least sure for the lowest branches, and can make a real mode imaginary. At ζ = 0 the longitudinal modes have their shift for that direction.", "The remaining notes are on the crystal's structure and ground state.", "The measured crystal that matches it was made under high pressure, and may be only metastable at normal pressure.", "r²SCAN binds monovalent Cu in oxides too weakly against divalent Cu and the metal, by about 0.1 eV for each Cu atom in our test against measurement. So it makes Cu₂O unstable against CuO and Cu, though the real one is stable.", "In our tests on oxides, the gap in r²SCAN with a U missed measured ones by 0.5 eV on average, and was about as often too wide as too narrow.", "r²SCAN+U can choose the wrong magnetic order, or give one to a crystal that really has none."], "values": {"has_imaginary_modes": false, "highest_frequency_cm-1": 642, "optical_frequencies_at_gamma_cm-1": [76, 76, 76, 152, 152, 152, 164, 164, 178, 178, 178, 208, 224, 224, 224, 234, 234, 234, 277, 277, 277, 313, 313, 313, 334, 334, 334, 337, 337, 420, 420, 420, 441, 441, 441, 457, 483, 483, 483, 495, 498, 498, 498, 518, 518, 568, 590, 590, 590, 594, 594, 594, 603, 603, 609, 609, 609], "highest_longitudinal_frequency_at_gamma_cm-1": 610, "frequencies_at_zone_boundary_cm-1": {"N": [76, 97, 115, 118, 129, 132, 144, 152, 163, 167, 176, 179, 198, 199, 203, 213, 216, 238, 240, 241, 244, 263, 263, 273, 275, 303, 305, 325, 330, 332, 358, 371, 394, 403, 409, 445, 448, 467, 468, 473, 478, 485, 488, 492, 516, 524, 527, 548, 550, 552, 569, 584, 592, 598, 609, 611, 625, 628, 634, 642], "H": [131, 131, 131, 132, 132, 132, 162, 162, 162, 183, 183, 183, 186, 186, 186, 198, 198, 198, 229, 229, 229, 290, 290, 293, 293, 293, 307, 307, 307, 312, 388, 388, 412, 412, 412, 454, 454, 454, 460, 460, 460, 491, 491, 491, 501, 501, 501, 557, 557, 557, 581, 601, 601, 601, 602, 602, 608, 639, 639, 639]}, "dispersion_cm-1": {"(ζ, 0, 0)": {"ζ = 0": [0, 0, 0, 76, 76, 88, 152, 152, 153, 164, 164, 178, 178, 179, 208, 224, 224, 224, 234, 234, 238, 277, 277, 300, 313, 313, 315, 334, 334, 337, 337, 339, 420, 420, 425, 441, 441, 441, 457, 483, 483, 483, 495, 498, 498, 518, 518, 568, 568, 590, 590, 594, 594, 594, 597, 603, 603, 609, 609, 610], "ζ = 1/2*": [88, 91, 101, 107, 112, 152, 153, 155, 156, 166, 169, 173, 181, 181, 198, 205, 220, 222, 234, 247, 254, 261, 262, 282, 296, 304, 315, 324, 325, 329, 364, 374, 403, 407, 411, 449, 453, 457, 458, 461, 476, 493, 498, 499, 499, 513, 538, 538, 543, 565, 579, 597, 599, 599, 603, 604, 611, 627, 630, 640], "ζ = 1": [131, 131, 131, 132, 132, 132, 162, 162, 162, 183, 183, 183, 186, 186, 186, 198, 198, 198, 229, 229, 229, 290, 290, 293, 293, 293, 307, 307, 307, 312, 388, 388, 412, 412, 412, 454, 454, 454, 460, 460, 460, 491, 491, 491, 501, 501, 501, 557, 557, 557, 581, 601, 601, 601, 602, 602, 608, 639, 639, 639]}, "(ζ, ζ, 0)": {"ζ = 0": [0, 0, 0, 76, 76, 88, 152, 152, 153, 164, 164, 178, 178, 179, 208, 224, 224, 224, 234, 234, 238, 277, 277, 300, 313, 313, 315, 334, 334, 337, 337, 339, 420, 420, 425, 441, 441, 441, 457, 483, 483, 483, 495, 498, 498, 518, 518, 568, 568, 590, 590, 594, 594, 594, 597, 603, 603, 609, 609, 610], "ζ = 1/4*": [58, 66, 89, 90, 106, 122, 152, 153, 160, 161, 171, 174, 180, 187, 199, 209, 210, 234, 237, 241, 247, 272, 276, 293, 298, 305, 314, 326, 331, 333, 347, 353, 411, 411, 416, 444, 450, 455, 459, 472, 477, 490, 492, 498, 502, 520, 527, 547, 560, 571, 578, 585, 596, 598, 606, 608, 614, 616, 625, 630], "ζ = 1/2": [76, 97, 115, 118, 129, 132, 144, 152, 163, 167, 176, 179, 198, 199, 203, 213, 216, 238, 240, 241, 244, 263, 263, 273, 275, 303, 305, 325, 330, 332, 358, 371, 394, 403, 409, 445, 448, 467, 468, 473, 478, 485, 488, 492, 516, 524, 527, 548, 550, 552, 569, 584, 592, 598, 609, 611, 625, 628, 634, 642]}, "(ζ, ζ, ζ)": {"ζ = 0": [0, 0, 0, 76, 76, 88, 152, 152, 153, 164, 164, 178, 178, 179, 208, 224, 224, 224, 234, 234, 238, 277, 277, 300, 313, 313, 315, 334, 334, 337, 337, 339, 420, 420, 425, 441, 441, 441, 457, 483, 483, 483, 495, 498, 498, 518, 518, 568, 568, 590, 590, 594, 594, 594, 597, 603, 603, 609, 609, 610], "ζ = 1/2*": [101, 101, 101, 130, 130, 145, 145, 145, 167, 167, 167, 190, 190, 190, 211, 240, 240, 240, 245, 245, 245, 251, 251, 264, 290, 290, 290, 329, 329, 329, 370, 370, 370, 397, 397, 444, 460, 460, 473, 473, 473, 498, 498, 498, 519, 519, 519, 536, 560, 560, 560, 593, 593, 601, 601, 601, 630, 638, 638, 638], "ζ = 1": [131, 131, 131, 132, 132, 132, 162, 162, 162, 183, 183, 183, 186, 186, 186, 198, 198, 198, 229, 229, 229, 290, 290, 293, 293, 293, 307, 307, 307, 312, 388, 388, 412, 412, 412, 454, 454, 454, 460, 460, 460, 491, 491, 491, 501, 501, 501, 557, 557, 557, 581, 601, 601, 601, 602, 602, 608, 639, 639, 639]}}, "density_of_states": {"bin_width_cm-1": 40, "percent_of_modes": [0, 1, 6, 8, 10, 8, 7, 7, 6, 3, 4, 10, 8, 7, 7, 10, 1]}, "mean_frequency_cm-1": 363, "mean_frequency_by_element_cm-1": {"Y": 126, "Cu": 270, "Fe": 253, "O": 442}, "debye_temperature_of_the_mean_frequency_K": 696, "widest_gap_cm-1": 16, "branch_groups": [{"branches": 35, "range_cm-1": [0, 425], "kinetic_energy_percent": {"O": 38, "Fe": 32, "Cu": 22}}, {"branches": 25, "range_cm-1": [441, 642], "kinetic_energy_percent": {"O": 91}}], "zero_point_energy_meV_per_atom": 67.5, "vibrational_free_energy_meV_per_atom": {"50 K": 67, "100 K": 66, "200 K": 59, "298 K": 44, "600 K": -37, "1000 K": -201}, "vibrational_entropy_J_per_K_mol_atoms": {"50 K": 0.7, "100 K": 3.7, "200 K": 11.1, "298 K": 17.9, "600 K": 32.8, "1000 K": 45.0}, "isochoric_heat_capacity_J_per_K_mol_atoms": {"50 K": 2.1, "100 K": 6.9, "200 K": 14.8, "298 K": 19.0, "600 K": 23.2, "1000 K": 24.3}, "isochoric_specific_heat_at_298_K_J_per_g_K": 0.547, "mean_on_site_force_constant_N_per_m": {"Y": 108, "Cu": 360, "Fe": 243, "O": 206}, "rms_displacement_along_one_axis_at_298_K_Å": {"Y": 0.087, "Cu": 0.06, "Fe": 0.062, "O": 0.074}, "rms_displacement_along_one_axis_at_0_K_Å": {"Y": 0.042, "Cu": 0.036, "Fe": 0.038, "O": 0.054}}, "structure": {"cell": {"a": 7.366}, "sites": [["Y", "2a", 0, 0, 0], ["Cu", "6b", 0, 0.5, 0.5], ["Fe", "8c", 0.25, 0.25, 0.25], ["O", "24g", 0, 0.1648, 0.3085]], "relaxed_in": "r²SCAN+U (U = 2.5 eV on Fe)", "starting_structure": "a measured one from the Crystallography Open Database"}, "ground_state": {"method": "r²SCAN+U", "program": "dft", "energy_above_hull_meV_per_atom": 24, "magnetic_order": "antiferromagnetic"}, "notes_on_the_results": {"notes": ["The zone's boundary is listed only where a wave doubles the cell. The softest mode there has 78% of its kinetic energy on Y and 16% on Fe, and moves the atoms mostly across the wavevector. Y moves furthest.", "The forces are those of its calculated antiferromagnetic order at 0 K."]}, "run_times": {"this_property": ["r²SCAN+U single point, 30 runs (spin-polarised): from 24 s (40 atoms, 108 k-points) to 8.7 min (80 atoms, 54 k-points) on 16 vCPUs (AMD EPYC), summing to 2.4 h.", "PBEsol+U single point (40 atoms, 3×3×3 k-mesh, spin-polarised): 16 s on 4 vCPUs (AMD EPYC).", "PBEsol+U single point, 2 runs (40 atoms, spin-polarised): 15 s (5×5×5 k-mesh) and 18 s (128 k-points) on 16 vCPUs (AMD EPYC).", "PBEsol+U relaxation (40 atoms, 54 k-points, spin-polarised, 6 steps): 18 s on 16 vCPUs (AMD EPYC).", "PBEsol+U single point with band energies, 2 runs (40 atoms, 5×5×5 k-mesh, spin-polarised): 14 s (bands at 9 k-points) and 28 s (bands at 37 k-points) on 16 vCPUs (AMD EPYC).", "PBEsol+U DFPT permittivity and Born charges with their ground state (40 atoms, 5×5×5 k-mesh, 8×8×8 k-mesh for the field's response in a reduced basis, spin-polarised): 7.2 min on 32 vCPUs (AMD EPYC).", "phonopy, phonon spectrum and thermal properties from given force constants (20 atoms): 4 s on 4 vCPUs (AMD EPYC).", "phonopy, phonon density of states from given force constants (20 atoms): 3 s on 4 vCPUs (AMD EPYC).", "phonopy, phonon dispersion from given force constants (20 atoms): 3 s on 4 vCPUs (AMD EPYC).", "Together these used 42 vCPU-hours."]}}